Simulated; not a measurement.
{"material": "Fe₂P on β-Ga₂O₃(100)", "family": "contacts to zinc oxide and gallium oxide", "design": {"semiconductor": "beta-Ga2O3", "face": "(100)", "contact": "Fe2P"}, "name": "Fe₂P on β-Ga₂O₃(100)", "semiconductor": "beta-Ga2O3", "semiconductor_face": "(100)", "contact": "Fe2P", "contact_structure": "relaxed from COD 9012615", "contact_space_group": "P-62m", "spin": "collinear, started from parallel moments", "terminating_element": null, "segregated_element": null, "method": "Periodic cells of alternating semiconductor and contact, each with two interfaces and its own orientation of the contact, which takes the strain. The learned potential PET-MAD chose each cell's endings and arrangement. The DFT code then relaxed all but the semiconductor's middle in r²SCAN (PAW, 480 eV). That build's own runs of the bulk crystals set its energies and levels against tables of the crystals' lattices, energies of formation and HSE06 band edges. Those tables and the comparison with measurements were made beforehand, with older builds of the DFT code. A barrier joins r²SCAN's Fermi level to the bulk's HSE06 band edges through the electrostatic potential in that middle. It and the interface energy are means of the cell's two interfaces. The interface energy is against the bulk semiconductor and the strained contact, whose strain energy is r²SCAN's, at the chemical potentials given, which are in the middle of any range that is left free, and against the pure element for any added atoms. What any stress in that crystal adds to their difference is taken out. The comparison with measurements doesn't test that strain energy. The interface energy with no reservoir has each cell at the potentials that favour it least, of those that the two crystals allow. A relaxation has settled once its forces are under 0.12 eV/Å and the next step promises under 0.03 eV, or once they are under 0.35 eV/Å and two steps have gained under 0.03 eV.", "check_against_measurements": {"summary": "This method failed its comparison with measurements on such contacts. Against published electron barriers of 28 contacts on ZnO and β-Ga₂O₃, it was 0.57 eV off (root mean square), and 0.28 eV too low on average. The difference between two contacts was 0.75 eV off, which is worse than the 0.25 eV of predicting none, as it makes barriers vary with the metal far more than measured ones do. Compounds and interface energies are unchecked. That comparison came before the search was made to favour stoichiometric faces, and a rerun of most of its cases was still worse than predicting none. The calculated gaps of ZnO and β-Ga₂O₃ are only 2.50 and 4.19 eV, against a measured 3.35 (as quoted in Allen's thesis, University of Canterbury, 2008) and 4.88 (as quoted by Mock et al., Physical Review B 96, 245205, 2017), so hole barriers are probably too low. So these values are this method's, and aren't known to be a real contact's.", "properties": {}}, "notes": ["every interface is clean and at 0 K; the search lets the outer 3 to 4 Å of each crystal mix, which for a reactive metal can take up most or all of the contact, as that may be only 11 Å thick", "the search is short and can miss the lowest arrangement, and the barriers have no image lowering or band bending", "the k-mesh is shifted to leave out the zone's centre, so states at a band's very edge aren't sampled; a negative barrier means that the Fermi level lies in the band, and its size is rough", "in choosing the cells, any more or less O than a stoichiometric face has was priced at whichever end of the semiconductor's range of chemical potentials favours it least"], "caution": "Some of these results are doubtful; see the notes after them.", "electron_barrier_eV": 1.27, "hole_barrier_eV": 2.91, "hse06_band_gap_eV": 4.19, "interface_energy_J_per_m2": 1.49, "interface_energy_with_no_reservoir_J_per_m2": 1.76, "values_are": "means over the cells", "cells_without_a_result": 1, "barrier_standard_error_eV": 0.21, "barrier_standard_error_is": "from the difference between a cell's two interfaces", "chemical_potentials_against_the_elements_eV": {"Ga": -2.61, "O": -1.74, "Fe": -0.23, "P": -0.46}, "cells": [{"contact_face": "(10-11)", "contact_strains_percent": [5.1, -4.1], "area_angstrom2": 35.3, "formula": "Fe25Ga32O48P15", "electron_barrier_eV": 1.12, "hole_barrier_eV": 3.06, "interface_energy_J_per_m2": 1.5, "rough_electron_barriers_at_the_semiconductors_upper_and_lower_faces_from_the_field_in_its_middle_eV": [0.71, 1.54], "k_mesh": [6, 6, 1], "largest_force_eV_per_angstrom": 0.183, "relaxation_settled": true, "thickest_mixed_layer_angstrom": 0.0, "contact_atoms": 40, "contact_atoms_over_3.6_angstrom_from_the_semiconductors": 32, "structure_from_the_learned_potential": {"lattice_angstrom": [[-6.077, 0.0, 0.0], [-3.038, -5.808, 0.0], [1.547, 2.981, 37.457]], "species": ["P", "Fe", "Fe", "Fe", "Fe", "Fe", "P", "P", "P", "Fe", "O", "O", "O", "O", "Ga", "Ga", "Ga", "Ga", "O", "O", "O", "O", "Ga", "Ga", "Ga", "Ga", "O", "O", "O", "O", "O", "O", "O", "O", "Ga", "Ga", "Ga", "Ga", "O", "O", "O", "O", "Ga", "Ga", "Ga", "Ga", "O", "O", "O", "O", "O", "O", "O", "O", "Ga", "Ga", "Ga", "Ga", "O", "O", "O", "O", "Ga", "Ga", "Ga", "Ga", "O", "O", "O", "O", "O", "O", "O", "O", "Ga", "Ga", "Ga", "Ga", "O", "O", "O", "O", "Ga", "Ga", "Ga", "Ga", "O", "O", "O", "O", "Fe", "P", "P", "P", "Fe", "Fe", "Fe", "Fe", "Fe", "P", "Fe", "P", "P", "Fe", "Fe", "Fe", "Fe", "Fe", "P", "Fe", "P", "P", "Fe", "Fe", "Fe", "Fe", "Fe", "P", "Fe", "P"], "cartesian_positions_angstrom": [[-2.14, -2.03, -15.52], [-6.057, -1.624, -15.612], [-6.932, -3.98, -14.932], [-3.701, -0.879, -14.583], [-4.51, -3.379, -14.5], [-3.022, -5.371, -14.263], [-5.232, -5.338, -13.832], [-2.517, -3.457, -13.507], [-5.386, -1.65, -13.481], [-1.403, -1.587, -13.302], [-1.535, -1.564, -11.133], [-4.565, -4.136, -10.982], [-4.557, -1.612, -10.939], [-7.579, -4.129, -10.92], [-3.05, -2.897, -10.755], [-6.07, -2.895, -10.736], [-4.558, -5.769, -10.101], [-7.591, -5.778, -10.036], [-3.058, -5.779, -9.04], [-6.053, -5.78, -9.034], [-3.031, -2.882, -8.861], [-6.087, -2.879, -8.85], [-4.556, -2.864, -7.82], [-1.524, -2.866, -7.799], [-6.082, -0.051, -7.05], [-3.034, -0.049, -7.048], [-4.557, -1.245, -6.993], [-1.52, -1.253, -6.963], [-4.557, -4.463, -6.893], [-7.597, -4.472, -6.894], [-3.037, -5.65, -5.061], [-6.076, -5.649, -5.062], [-3.038, -3.038, -4.931], [-6.076, -3.038, -4.931], [-7.596, -4.247, -4.864], [-4.557, -4.247, -4.864], [-6.076, -1.428, -4.054], [-3.038, -1.428, -4.054], [-4.557, -1.385, -3.02], [-1.519, -1.385, -3.02], [-7.596, -4.382, -2.931], [-4.557, -4.382, -2.931], [-6.076, -4.339, -1.897], [-3.038, -4.339, -1.897], [-4.557, -1.52, -1.087], [-1.519, -1.52, -1.087], [-3.038, -2.729, -1.02], [-6.076, -2.729, -1.02], [-3.038, -0.118, -0.913], [-6.076, -0.118, -0.913], [-4.557, -1.303, 0.913], [-1.519, -1.303, 0.913], [-7.596, -4.5, 1.02], [-4.557, -4.5, 1.02], [-6.076, -5.709, 1.087], [-3.038, -5.709, 1.087], [-4.557, -2.89, 1.897], [-1.519, -2.89, 1.897], [-3.038, -2.847, 2.931], [-6.076, -2.847, 2.931], [-3.038, -0.036, 3.02], [-6.076, -0.036, 3.02], [-4.557, -5.802, 4.054], [-7.596, -5.802, 4.054], [-3.038, -2.982, 4.864], [-6.076, -2.982, 4.864], [-7.596, -4.192, 4.931], [-4.557, -4.192, 4.931], [-1.519, -1.575, 5.07], [-4.557, -1.573, 5.069], [-6.075, -2.77, 6.885], [-3.038, -2.768, 6.895], [-6.078, -0.176, 7.004], [-3.038, -0.19, 7.019], [-4.564, -1.382, 7.055], [-1.515, -1.383, 7.056], [-6.07, -4.364, 7.811], [-3.042, -4.361, 7.825], [-7.587, -4.31, 8.856], [-4.564, -4.318, 8.871], [-4.577, -1.512, 9.045], [-1.501, -1.51, 9.047], [-3.039, -1.468, 10.05], [-6.076, -1.476, 10.104], [-7.605, -4.379, 10.734], [-4.546, -4.401, 10.764], [-6.08, -5.616, 10.91], [-3.02, -5.63, 10.956], [-3.04, -3.105, 10.969], [-6.09, -3.077, 11.151], [-5.935, -2.865, 13.27], [-0.968, -0.997, 13.423], [-3.848, -2.778, 13.441], [-6.723, -4.93, 13.805], [-4.511, -4.888, 14.19], [-2.954, -1.074, 14.448], [-2.164, -3.583, 14.532], [-5.387, -0.482, 14.876], [-4.51, -2.833, 15.566], [-6.679, -2.424, 15.465], [-6.33, -4.697, 16.024], [-3.282, -4.674, 16.017], [-3.642, -1.151, 16.573], [-1.451, -0.707, 16.459], [-2.359, -3.022, 17.168], [-8.196, -5.749, 17.541], [-6.009, -2.473, 17.548], [-4.519, -4.468, 17.852], [-6.732, -4.396, 18.36], [-2.93, -0.739, 18.705], [-0.805, -0.739, 18.705], [-3.692, -2.891, 19.046], [-1.479, -2.818, 19.556], [-2.97, -4.813, 19.856], [-5.158, -1.536, 19.86], [-5.396, -4.271, 20.239], [-1.452, -0.771, 20.962], [-3.645, -0.327, 20.835], [-3.297, -2.584, 21.395], [-6.309, -2.616, 21.382]]}, "structure_relaxed_in_r2scan": {"lattice_angstrom": [[-6.077, 0.0, 0.0], [-3.038, -5.808, 0.0], [1.787, 3.161, 38.648]], "species": ["P", "Fe", "Fe", "Fe", "Fe", "Fe", "P", "P", "P", "Fe", "O", "O", "O", "O", "Ga", "Ga", "Ga", "Ga", "O", "O", "O", "O", "Ga", "Ga", "Ga", "Ga", "O", "O", "O", "O", "O", "O", "O", "O", "Ga", "Ga", "Ga", "Ga", "O", "O", "O", "O", "Ga", "Ga", "Ga", "Ga", "O", "O", "O", "O", "O", "O", "O", "O", "Ga", "Ga", "Ga", "Ga", "O", "O", "O", "O", "Ga", "Ga", "Ga", "Ga", "O", "O", "O", "O", "O", "O", "O", "O", "Ga", "Ga", "Ga", "Ga", "O", "O", "O", "O", "Ga", "Ga", "Ga", "Ga", "O", "O", "O", "O", "Fe", "P", "P", "P", "Fe", "Fe", "Fe", "Fe", "Fe", "P", "Fe", "P", "P", "Fe", "Fe", "Fe", "Fe", "Fe", "P", "Fe", "P", "P", "Fe", "Fe", "Fe", "Fe", "Fe", "P", "Fe", "P"], "cartesian_positions_angstrom": [[-2.815, -1.728, -16.189], [-6.615, -1.25, -16.236], [-7.482, -3.558, -15.437], [-4.295, -0.37, -15.146], [-4.9, -2.892, -14.979], [-3.59, -4.932, -14.744], [-5.859, -4.763, -14.212], [-3.039, -3.086, -13.603], [-6.01, -1.248, -13.985], [-2.144, -1.131, -14.188], [-1.508, -1.605, -10.933], [-4.578, -4.137, -10.95], [-4.573, -1.605, -10.942], [-7.571, -4.135, -10.958], [-3.039, -2.879, -10.78], [-6.076, -2.87, -10.686], [-4.558, -5.77, -10.058], [-7.592, -5.77, -10.067], [-3.034, -5.751, -9.007], [-6.078, -5.756, -9.003], [-3.038, -2.896, -8.847], [-6.076, -2.893, -8.798], [-4.544, -2.862, -7.805], [-1.533, -2.862, -7.806], [-6.076, -0.053, -7.056], [-3.039, -0.045, -7.056], [-4.553, -1.25, -6.943], [-1.523, -1.249, -6.947], [-4.553, -4.466, -6.861], [-7.6, -4.465, -6.86], [-3.039, -5.646, -5.031], [-6.077, -5.643, -5.031], [-3.038, -3.038, -4.931], [-6.076, -3.038, -4.931], [-7.596, -4.247, -4.864], [-4.557, -4.247, -4.864], [-6.076, -1.428, -4.054], [-3.038, -1.428, -4.054], [-4.557, -1.385, -3.02], [-1.519, -1.385, -3.02], [-7.596, -4.382, -2.931], [-4.557, -4.382, -2.931], [-6.076, -4.339, -1.897], [-3.038, -4.339, -1.897], [-4.557, -1.52, -1.087], [-1.519, -1.52, -1.087], [-3.038, -2.729, -1.02], [-6.076, -2.729, -1.02], [-3.038, -0.118, -0.913], [-6.076, -0.118, -0.913], [-4.557, -1.303, 0.913], [-1.519, -1.303, 0.913], [-7.596, -4.5, 1.02], [-4.557, -4.5, 1.02], [-6.076, -5.709, 1.087], [-3.038, -5.709, 1.087], [-4.557, -2.89, 1.897], [-1.519, -2.89, 1.897], [-3.038, -2.847, 2.931], [-6.076, -2.847, 2.931], [-3.038, -0.036, 3.02], [-6.076, -0.036, 3.02], [-4.557, -5.802, 4.054], [-7.596, -5.802, 4.054], [-3.038, -2.982, 4.864], [-6.076, -2.982, 4.864], [-7.596, -4.192, 4.931], [-4.557, -4.192, 4.931], [-1.518, -1.582, 5.043], [-4.557, -1.582, 5.043], [-6.075, -2.764, 6.865], [-3.037, -2.765, 6.868], [-6.075, -0.175, 6.966], [-3.037, -0.179, 6.964], [-4.557, -1.378, 7.057], [-1.516, -1.377, 7.056], [-6.074, -4.368, 7.798], [-3.035, -4.365, 7.808], [-7.588, -4.32, 8.823], [-4.559, -4.322, 8.824], [-4.559, -1.491, 9.017], [-1.511, -1.485, 9.015], [-3.034, -1.468, 10.062], [-6.074, -1.47, 10.074], [-7.592, -4.365, 10.724], [-4.55, -4.366, 10.721], [-6.066, -5.614, 10.903], [-3.017, -5.614, 10.91], [-3.04, -3.104, 10.96], [-6.088, -3.086, 11.033], [-6.424, -2.772, 13.785], [-1.223, -0.713, 13.481], [-4.197, -2.624, 13.798], [-7.101, -4.978, 13.985], [-4.843, -4.708, 14.519], [-3.11, -1.011, 14.756], [-2.445, -3.503, 14.927], [-5.651, -0.352, 15.244], [-4.812, -2.666, 16.017], [-7.053, -2.157, 15.908], [-6.578, -4.437, 16.398], [-3.677, -4.532, 16.397], [-3.992, -0.895, 16.986], [-1.786, -0.482, 16.986], [-2.673, -2.774, 17.667], [-8.538, -5.448, 17.989], [-6.1, -2.095, 18.086], [-4.802, -4.131, 18.329], [-7.066, -4.07, 18.848], [-3.295, -0.359, 19.2], [-1.171, -0.35, 19.22], [-4.049, -2.459, 19.632], [-1.789, -2.388, 20.041], [-3.068, -4.438, 20.314], [-5.502, -1.065, 20.428], [-5.697, -3.753, 20.784], [-1.806, -0.284, 21.469], [-3.989, 0.171, 21.42], [-3.545, -2.111, 22.033], [-6.717, -2.089, 21.933]]}}, {"contact_face": "(10-11)", "contact_strains_percent": [5.1, -4.1], "area_angstrom2": 35.3, "formula": "Fe25Ga32O48P15", "electron_barrier_eV": 1.43, "hole_barrier_eV": 2.76, "interface_energy_J_per_m2": 1.48, "k_mesh": [6, 6, 1], "largest_force_eV_per_angstrom": 0.159, "relaxation_settled": true, "thickest_mixed_layer_angstrom": 0.0, "contact_atoms": 40, "contact_atoms_over_3.6_angstrom_from_the_semiconductors": 32, "structure_from_the_learned_potential": {"lattice_angstrom": [[-6.077, 0.0, 0.0], [-3.038, -5.808, 0.0], [-1.529, 2.636, 37.517]], "species": ["P", "Fe", "Fe", "Fe", "Fe", "Fe", "P", "P", "P", "Fe", "O", "O", "O", "O", "Ga", "Ga", "Ga", "Ga", "O", "O", "O", "O", "Ga", "Ga", "Ga", "Ga", "O", "O", "O", "O", "O", "O", "O", "O", "Ga", "Ga", "Ga", "Ga", "O", "O", "O", "O", "Ga", "Ga", "Ga", "Ga", "O", "O", "O", "O", "O", "O", "O", "O", "Ga", "Ga", "Ga", "Ga", "O", "O", "O", "O", "Ga", "Ga", "Ga", "Ga", "O", "O", "O", "O", "O", "O", "O", "O", "Ga", "Ga", "Ga", "Ga", "O", "O", "O", "O", "Ga", "Ga", "Ga", "Ga", "O", "O", "O", "O", "Fe", "P", "P", "P", "Fe", "Fe", "Fe", "Fe", "Fe", "P", "Fe", "P", "P", "Fe", "Fe", "Fe", "Fe", "Fe", "P", "Fe", "P", "P", "Fe", "Fe", "Fe", "Fe", "Fe", "P", "Fe", "P"], "cartesian_positions_angstrom": [[-3.908, -3.715, -15.529], [-6.067, -4.121, -15.621], [-5.184, -1.768, -14.935], [-8.424, -4.866, -14.592], [-1.539, -2.366, -14.507], [-3.033, -0.373, -14.267], [-0.817, -0.408, -13.838], [-3.524, -2.291, -13.503], [-6.742, -4.098, -13.49], [-4.65, -4.159, -13.302], [-4.541, -4.172, -11.148], [-7.592, -4.125, -10.972], [-1.51, -1.6, -10.958], [-4.577, -1.61, -10.895], [-3.027, -2.844, -10.766], [-6.086, -2.845, -10.734], [-4.553, -5.764, -10.099], [-7.597, -5.755, -10.042], [-6.056, -5.723, -9.045], [-3.056, -5.72, -9.037], [-3.045, -2.914, -8.869], [-6.07, -2.919, -8.852], [-1.523, -2.87, -7.823], [-4.552, -2.865, -7.81], [-3.033, -0.038, -7.057], [-0.005, -0.042, -7.054], [-4.554, -1.234, -7.013], [-1.52, -1.248, -7.001], [-7.596, -4.463, -6.891], [-4.555, -4.461, -6.882], [-3.037, -5.655, -5.065], [-6.076, -5.654, -5.065], [-3.038, -3.038, -4.931], [-6.076, -3.038, -4.931], [-7.596, -4.247, -4.864], [-4.557, -4.247, -4.864], [-6.076, -1.428, -4.054], [-3.038, -1.428, -4.054], [-4.557, -1.385, -3.02], [-1.519, -1.385, -3.02], [-7.596, -4.382, -2.931], [-4.557, -4.382, -2.931], [-6.076, -4.339, -1.897], [-3.038, -4.339, -1.897], [-4.557, -1.52, -1.087], [-1.519, -1.52, -1.087], [-3.038, -2.729, -1.02], [-6.076, -2.729, -1.02], [-3.038, -0.118, -0.913], [-6.076, -0.118, -0.913], [-4.557, -1.303, 0.913], [-1.519, -1.303, 0.913], [-7.596, -4.5, 1.02], [-4.557, -4.5, 1.02], [-6.076, -5.709, 1.087], [-3.038, -5.709, 1.087], [-4.557, -2.89, 1.897], [-1.519, -2.89, 1.897], [-3.038, -2.847, 2.931], [-6.076, -2.847, 2.931], [-3.038, -0.036, 3.02], [-6.076, -0.036, 3.02], [-4.557, -5.802, 4.054], [-7.596, -5.802, 4.054], [-3.038, -2.982, 4.864], [-6.076, -2.982, 4.864], [-7.596, -4.192, 4.931], [-4.557, -4.192, 4.931], [-1.519, -1.574, 5.066], [-4.558, -1.575, 5.067], [-3.037, -2.766, 6.882], [-6.077, -2.765, 6.891], [-3.04, -0.173, 7.004], [-6.076, -0.186, 7.015], [-1.525, -1.378, 7.055], [-4.554, -1.381, 7.058], [-3.033, -4.362, 7.811], [-6.079, -4.357, 7.824], [-4.55, -4.311, 8.853], [-7.601, -4.316, 8.868], [-1.539, -1.514, 9.038], [-4.541, -1.51, 9.046], [-6.082, -1.473, 10.046], [-3.037, -1.464, 10.1], [-4.566, -4.383, 10.735], [-7.584, -4.385, 10.765], [-3.056, -5.619, 10.901], [-6.067, -5.629, 10.958], [-6.075, -3.104, 10.974], [-3.026, -3.058, 11.147], [-3.135, -3.074, 13.301], [-5.225, -3.136, 13.483], [-8.082, -4.936, 13.504], [-2.343, -1.017, 13.828], [-4.556, -1.049, 14.258], [-6.102, -4.866, 14.496], [-6.912, -2.365, 14.58], [-3.678, -5.462, 14.926], [-4.558, -3.106, 15.614], [-2.396, -3.512, 15.52], [-2.732, -1.24, 16.06], [-5.796, -1.271, 16.071], [-5.423, -4.791, 16.62], [-7.615, -5.234, 16.494], [-6.71, -2.923, 17.216], [-0.874, -0.193, 17.593], [-3.062, -3.471, 17.602], [-4.552, -1.472, 17.899], [-2.338, -1.546, 18.409], [-6.136, -5.202, 18.752], [-8.262, -5.202, 18.754], [-5.377, -3.05, 19.096], [-7.591, -3.124, 19.605], [-6.099, -1.127, 19.905], [-3.912, -4.402, 19.914], [-3.672, -1.669, 20.29], [-7.616, -5.167, 21.01], [-5.425, -5.61, 20.886], [-5.775, -3.355, 21.448], [-2.757, -3.322, 21.435]]}, "structure_relaxed_in_r2scan": {"lattice_angstrom": [[-6.077, 0.0, 0.0], [-3.038, -5.808, 0.0], [-1.668, 2.83, 38.627]], "species": ["P", "Fe", "Fe", "Fe", "Fe", "Fe", "P", "P", "P", "Fe", "O", "O", "O", "O", "Ga", "Ga", "Ga", "Ga", "O", "O", "O", "O", "Ga", "Ga", "Ga", "Ga", "O", "O", "O", "O", "O", "O", "O", "O", "Ga", "Ga", "Ga", "Ga", "O", "O", "O", "O", "Ga", "Ga", "Ga", "Ga", "O", "O", "O", "O", "O", "O", "O", "O", "Ga", "Ga", "Ga", "Ga", "O", "O", "O", "O", "Ga", "Ga", "Ga", "Ga", "O", "O", "O", "O", "O", "O", "O", "O", "Ga", "Ga", "Ga", "Ga", "O", "O", "O", "O", "Ga", "Ga", "Ga", "Ga", "O", "O", "O", "O", "Fe", "P", "P", "P", "Fe", "Fe", "Fe", "Fe", "Fe", "P", "Fe", "P", "P", "Fe", "Fe", "Fe", "Fe", "Fe", "P", "Fe", "P", "P", "Fe", "Fe", "Fe", "Fe", "Fe", "P", "Fe", "P"], "cartesian_positions_angstrom": [[-3.324, -3.939, -16.111], [-5.595, -4.415, -16.176], [-4.742, -2.108, -15.372], [-7.923, -5.293, -15.08], [-1.229, -2.765, -14.93], [-2.547, -0.723, -14.688], [-0.276, -0.905, -14.151], [-3.079, -2.583, -13.569], [-6.213, -4.408, -13.938], [-4.002, -4.546, -14.102], [-4.567, -4.135, -10.972], [-7.58, -4.129, -10.965], [-1.496, -1.6, -10.932], [-4.589, -1.599, -10.934], [-3.039, -2.856, -10.78], [-6.078, -2.87, -10.685], [-4.557, -5.762, -10.059], [-7.602, -5.761, -10.064], [-6.081, -5.753, -9.013], [-3.04, -5.742, -9.006], [-3.041, -2.892, -8.851], [-6.077, -2.9, -8.801], [-1.534, -2.862, -7.805], [-4.545, -2.86, -7.803], [-3.039, -0.042, -7.056], [-0.001, -0.051, -7.053], [-4.554, -1.247, -6.95], [-1.524, -1.247, -6.953], [-7.601, -4.465, -6.863], [-4.554, -4.464, -6.865], [-3.039, -5.648, -5.038], [-6.076, -5.644, -5.037], [-3.038, -3.038, -4.931], [-6.076, -3.038, -4.931], [-7.596, -4.247, -4.864], [-4.557, -4.247, -4.864], [-6.076, -1.428, -4.054], [-3.038, -1.428, -4.054], [-4.557, -1.385, -3.02], [-1.519, -1.385, -3.02], [-7.596, -4.382, -2.931], [-4.557, -4.382, -2.931], [-6.076, -4.339, -1.897], [-3.038, -4.339, -1.897], [-4.557, -1.52, -1.087], [-1.519, -1.52, -1.087], [-3.038, -2.729, -1.02], [-6.076, -2.729, -1.02], [-3.038, -0.118, -0.913], [-6.076, -0.118, -0.913], [-4.557, -1.303, 0.913], [-1.519, -1.303, 0.913], [-7.596, -4.5, 1.02], [-4.557, -4.5, 1.02], [-6.076, -5.709, 1.087], [-3.038, -5.709, 1.087], [-4.557, -2.89, 1.897], [-1.519, -2.89, 1.897], [-3.038, -2.847, 2.931], [-6.076, -2.847, 2.931], [-3.038, -0.036, 3.02], [-6.076, -0.036, 3.02], [-4.557, -5.802, 4.054], [-7.596, -5.802, 4.054], [-3.038, -2.982, 4.864], [-6.076, -2.982, 4.864], [-7.596, -4.192, 4.931], [-4.557, -4.192, 4.931], [-1.521, -1.58, 5.038], [-4.558, -1.585, 5.038], [-3.037, -2.766, 6.862], [-6.085, -2.762, 6.862], [-3.048, -0.171, 6.954], [-6.076, -0.175, 6.95], [-1.525, -1.369, 7.051], [-4.561, -1.378, 7.054], [-3.027, -4.368, 7.801], [-6.098, -4.363, 7.806], [-4.561, -4.323, 8.795], [-7.604, -4.334, 8.856], [-1.527, -1.493, 9.0], [-4.566, -1.479, 9.01], [-6.089, -1.467, 10.054], [-3.043, -1.475, 10.055], [-4.569, -4.364, 10.676], [-7.598, -4.38, 10.792], [-3.084, -5.626, 10.916], [-6.055, -5.636, 10.92], [-6.062, -3.095, 10.961], [-3.057, -3.096, 10.988], [-2.651, -2.702, 13.954], [-4.853, -2.894, 13.846], [-7.691, -4.653, 13.495], [-1.927, -0.559, 14.039], [-4.218, -0.754, 14.565], [-5.865, -4.531, 14.832], [-6.538, -1.966, 14.975], [-3.331, -5.133, 15.234], [-4.21, -2.852, 16.066], [-1.918, -3.316, 15.975], [-2.48, -1.057, 16.441], [-5.374, -1.039, 16.538], [-5.081, -4.594, 17.045], [-7.274, -5.038, 17.011], [-6.402, -2.699, 17.677], [-0.524, -0.026, 18.039], [-2.946, -3.394, 18.139], [-4.227, -1.354, 18.412], [-1.976, -1.414, 18.878], [-5.766, -5.124, 19.258], [-7.89, -5.122, 19.252], [-5.012, -3.026, 19.635], [-7.27, -3.087, 20.102], [-5.989, -1.047, 20.36], [-3.558, -4.412, 20.478], [-3.373, -1.729, 20.841], [-7.262, -5.198, 21.509], [-5.07, -5.654, 21.455], [-5.516, -3.374, 22.07], [-2.344, -3.393, 21.98]]}}], "notes_on_the_results": {"notes": ["in each cell the relaxation counts as settled only because its last two steps gained under 0.03 eV, so its energy could fall further", "the search could add or remove atoms at the chemical potentials given, as if from a reservoir, and the interface energy includes what that gained; had the two crystals been their only source, with pure elements left over, the same cells would give 1.76 J/m², or less if those elements reacted in turn", "the valence edge is the highest level on the k-mesh, without spin–orbit coupling, so the gap and the hole barrier may be a little over this method's converged values", "the learned potential has no spin; in r²SCAN the moments were started parallel, and some may have turned over; no other start was tried, though another order may lie lower, and the real crystal may be antiferromagnetic or nonmagnetic"]}, "run_times": ["structure search with the learned potential PET-MAD, 3 runs (120 to 244 atoms): 483 to 1,785 s each on 16 vCPUs (AMD EPYC).", "r²SCAN relaxation, 2 runs (120 atoms): 1,447 to 1,963 s each on 16 vCPUs (Intel Xeon).", "r²SCAN relaxation, with no result: 19,424 s on 16 vCPUs (Intel Xeon).", "r²SCAN relaxation of a contact's cell, 2 runs (120 atoms): 417 to 900 s each on 32 vCPUs (AMD EPYC, Intel Xeon).", "r²SCAN single point of a contact's cell, 2 runs (120 atoms): 188 to 216 s each on 60 vCPUs (AMD EPYC).", "r²SCAN single point of the bulk semiconductor in the DFT code (10 atoms): 6 s on 16 vCPUs (AMD EPYC).", "r²SCAN single points of the bulk references in the DFT code, 6 runs (1 to 10 atoms): 5 to 237 s each on 8 vCPUs (AMD EPYC, Intel Xeon).", "r²SCAN relaxation of the bulk contact, strained and unstrained, in the DFT code, 2 runs (9 atoms): 503 to 504 s each on 4 vCPUs (AMD EPYC)."]}